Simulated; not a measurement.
{"formula": "Zr", "space_group": "P6_3/mmc", "property": "sound speeds, the Debye temperature, and rough estimates of the thermal conductivity", "method": {"name": "Christoffel's equation for sound, starting from the crystal as relaxed in LDA", "program": "dft", "run_in": "LDA", "by_quantity": ["Debye temperature, longitudinal speed of sound, transverse speed of sound: LDA, from the elastic constants"], "in_general": "The elastic constants, from strained cells in the ground state's own method, give the speeds and the Debye temperature. Cahill's model gives the conductivity of a glass, and Slack's formula a rough one for the crystal, with no scattering calculated and the anharmonicity guessed from Poisson's ratio. In our test on 51 measured crystals, with r²SCAN's elastic constants, Slack's was typically off by a factor of 2.6, either way. The ground state's own program gives the stresses. Our own scripts fit the elastic constants to them, and apply the published formulas."}, "values": {"longitudinal_sound_speed_of_a_polycrystal_in_km/s": 4.52, "shear_sound_speed_of_a_polycrystal_in_km/s": 2.03, "Debye_mean_of_the_sound_speeds_in_km/s": 2.28, "highest_sound_speed_in_any_direction_in_km/s": 5.03, "lowest_sound_speed_in_any_direction_in_km/s": 1.61, "acoustic_impedance_of_a_polycrystal_in_MRayl": 31.4, "Debye_temperature_from_the_elastic_constants_in_K": 243, "least_lattice_thermal_conductivity_at_300_K_by_Cahill's_model_in_W/(m_K)": 0.57, "lattice_thermal_conductivity_at_300_K_by_Slack's_formula_in_W/(m_K)": null}, "structure": {"cell": {"a": 3.146, "c": 5.085}, "sites": [["Zr", "2c", "1/3", "2/3", 0.25]], "relaxed_in": "LDA", "starting_structure": "a measured one from the Crystallography Open Database"}, "notes_on_the_results": {"notes": ["Sound, from the elastic constants by the DFT code's LDA: in a polycrystal 4.52 km/s lengthwise and 2.03 in shear, from a bulk modulus of 104 GPa, a shear modulus of 28.8 GPa and a density of 6.95 g/cm³. Its acoustic impedance is 31.4 MRayl.", "The three waves' speeds in km/s are 4.61, 2.35 and 1.61 along a; 5.03, 1.61 and 1.61 along c. Over all directions they range from 1.61 to 5.03.", "Debye temperature: 243 K, from a mean speed of 2.28 km/s, which is over the single crystal's directions and weights the slowest waves most.", "Cahill's model gives 0.57 W/(m K) at 300 K for the conductivity that its lattice would have as a glass, which is roughly the least that it could have.", "In LDA it is a metal, whose electrons carry and scatter heat, so Slack's estimate is left out."]}, "run_times": {"this_calculation": ["LDA relaxation in a fixed cell for the elastic constants, 2 runs (2 atoms, 10,816 k-points, 1 step): 3 to 5 s each on 4 vCPUs (AMD EPYC).", "LDA relaxation in a fixed cell for the elastic constants, 2 runs (2 atoms, 10,816 k-points, 4 steps): 16 to 32 s each on 16 vCPUs.", "Together these used 13 vCPU-minutes."]}}